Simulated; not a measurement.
{"series": "on hydroxylated anatase TiO₂(001), with 4.7 terminal OH per nm²: a precursor of Ti binds at O–H and loses OMe as MeOH", "what_changes": "the rest of the precursor", "about": "These values are gathered from the members' own records, and the series may have further members that aren't given here. A pair of members is compared in the methods that have both. The methods disagree on it if two put it in opposite orders, each by more than any stated margin, and it's otherwise too close to tell if one is within that margin. Signs are counted likewise. A percentage is null where the mean size is within the margin. Agreement between methods doesn't show that they're right.", "quantities": [{"quantity": "the barrier from the lowest earlier minimum on the surface to the saddle, in eV"}, {"quantity": "the largest rise on the whole way from the reactants to the products, any desorption included, in eV", "methods_and_checks": ["Plane-wave PAW DFT on slabs in the DFT code, with no zero-point terms. A learned potential proposed the structures, r²SCAN+rVV10 converged them, and any other method is a single point on those. This sort of step missed our check against measurements. Against 4 measured apparent activation energies, of silanes with silica's OH and of water with Al–CH₃, with zero-point terms added, r²SCAN+rVV10 was off by 0.27 eV on average (31% of their mean size), and too low in 2. On the same structures the error was 0.26 eV (30%) in HSE06-D3(BJ), 0.28 eV (33%) in rev-vdW-DF2, 0.48 eV (56%) in RPBE. Of 5 differences over 0.3 eV between those cases, r²SCAN+rVV10 had the right sign in 3, and was off by 0.45 eV (55%) on average. One reference was measured in supercritical CO₂, and one is our slope through two measured rates. No barrier of a metal precursor, or on a nitride, was checked. As a rough test of energies, one molecule's ligand exchanges in r²SCAN+rVV10 released this share of a whole cycle's measured heat, which includes the film's condensation: 72% for Al₂O₃. RPBE has no dispersion term, so can put a state that dispersion binds, as it does a large adsorbed molecule, far too high. The methods' agreement is therefore also counted without it."], "members": [{"member": "Ti(C₅Me₅)(OMe)₃", "note": "Its own record lists a doubt.", "r²SCAN+rVV10": 0.85, "HSE06-D3(BJ)": 0.83, "rev-vdW-DF2": 0.85, "RPBE": 1.07}, {"member": "Ti(OMe)₄ monomer", "note": "Its own record lists a doubt. DFT also found a path with no barrier, whose end or products lie higher.", "r²SCAN+rVV10": 1.21, "HSE06-D3(BJ)": 1.02, "rev-vdW-DF2": 0.88, "RPBE": 0.81, "ωB97M-V": 1.16}, {"member": "TiCp(OMe)₃", "note": "Its own record lists a doubt.", "r²SCAN+rVV10": 0.86, "HSE06-D3(BJ)": 0.57, "rev-vdW-DF2": 0.37, "RPBE": 1.55, "ωB97M-V": 0.87}], "agreement": {"margin": 0.03, "all methods but RPBE": {"on_each_member's_sign": {"agree": 3, "disagree": 0}, "on_each_pair's_order": {"agree": 1, "disagree": 0, "too_close_to_tell": 2}}, "all methods": {"on_each_member's_sign": {"agree": 3, "disagree": 0}, "on_each_pair's_order": {"agree": 0, "disagree": 3}}, "HSE06-D3(BJ) against r²SCAN+rVV10": {"on_each_member's_sign": {"agree": 3, "disagree": 0}, "on_each_pair's_order": {"agree": 2, "disagree": 0, "too_close_to_tell": 1}, "mean_difference": -0.167, "mean_absolute_difference_as_percent_of_the_mean_size": 17.1, "mean_absolute_difference_in_changes_between_members_as_percent_of_their_mean_size": 75.0}, "rev-vdW-DF2 against r²SCAN+rVV10": {"on_each_member's_sign": {"agree": 3, "disagree": 0}, "on_each_pair's_order": {"agree": 1, "disagree": 0, "too_close_to_tell": 2}, "mean_difference": -0.273, "mean_absolute_difference_as_percent_of_the_mean_size": 28.1, "mean_absolute_difference_in_changes_between_members_as_percent_of_their_mean_size": 136.1}, "ωB97M-V against r²SCAN+rVV10": {"on_each_member's_sign": {"agree": 2, "disagree": 0}, "on_each_pair's_order": {"agree": 1, "disagree": 0}, "mean_difference": -0.02, "mean_absolute_difference_as_percent_of_the_mean_size": 2.9, "mean_absolute_difference_in_changes_between_members_as_percent_of_their_mean_size": 17.1}, "RPBE against r²SCAN+rVV10": {"on_each_member's_sign": {"agree": 3, "disagree": 0}, "on_each_pair's_order": {"agree": 0, "disagree": 2, "too_close_to_tell": 1}, "mean_difference": 0.17, "mean_absolute_difference_as_percent_of_the_mean_size": 44.9, "mean_absolute_difference_in_changes_between_members_as_percent_of_their_mean_size": 302.8}}}, {"quantity": "the saddle's energy from the gas, in eV"}, {"quantity": "the adsorption energy, in eV", "methods_and_checks": ["Plane-wave PAW DFT on slabs in the DFT code, with no zero-point terms. A learned potential proposed the structures, r²SCAN+rVV10 converged them, and any other method is a single point on those. This sort of step missed our check against measurements. Against 4 measured apparent activation energies, of silanes with silica's OH and of water with Al–CH₃, with zero-point terms added, r²SCAN+rVV10 was off by 0.27 eV on average (31% of their mean size), and too low in 2. On the same structures the error was 0.26 eV (30%) in HSE06-D3(BJ), 0.28 eV (33%) in rev-vdW-DF2, 0.48 eV (56%) in RPBE. Of 5 differences over 0.3 eV between those cases, r²SCAN+rVV10 had the right sign in 3, and was off by 0.45 eV (55%) on average. One reference was measured in supercritical CO₂, and one is our slope through two measured rates. No barrier of a metal precursor, or on a nitride, was checked. As a rough test of energies, one molecule's ligand exchanges in r²SCAN+rVV10 released this share of a whole cycle's measured heat, which includes the film's condensation: 72% for Al₂O₃. RPBE has no dispersion term, so can put a state that dispersion binds, as it does a large adsorbed molecule, far too high. The methods' agreement is therefore also counted without it."], "members": [{"member": "Ti(C₅Me₅)(OMe)₃", "note": "Its own record lists a doubt.", "r²SCAN+rVV10": -1.38, "HSE06-D3(BJ)": -1.54, "rev-vdW-DF2": -1.22, "RPBE": -0.02}, {"member": "Ti(OMe)₄ monomer", "note": "Its own record lists a doubt.", "r²SCAN+rVV10": -2.34, "HSE06-D3(BJ)": -2.31, "rev-vdW-DF2": -1.76, "RPBE": 0.43, "ωB97M-V": -2.38}, {"member": "TiCp(OMe)₃", "note": "Its own record lists a doubt.", "r²SCAN+rVV10": -1.4, "HSE06-D3(BJ)": -1.32, "rev-vdW-DF2": -0.84, "RPBE": 1.55, "ωB97M-V": -1.46}], "agreement": {"margin": 0.03, "all methods but RPBE": {"on_each_member's_sign": {"agree": 3, "disagree": 0}, "on_each_pair's_order": {"agree": 2, "disagree": 0, "too_close_to_tell": 1}}, "all methods": {"on_each_member's_sign": {"agree": 0, "disagree": 2, "too_close_to_tell": 1}, "on_each_pair's_order": {"agree": 1, "disagree": 1, "too_close_to_tell": 1}}, "HSE06-D3(BJ) against r²SCAN+rVV10": {"on_each_member's_sign": {"agree": 3, "disagree": 0}, "on_each_pair's_order": {"agree": 2, "disagree": 0, "too_close_to_tell": 1}, "mean_difference": -0.0167, "mean_absolute_difference_as_percent_of_the_mean_size": 5.3, "mean_absolute_difference_in_changes_between_members_as_percent_of_their_mean_size": 25.0}, "rev-vdW-DF2 against r²SCAN+rVV10": {"on_each_member's_sign": {"agree": 3, "disagree": 0}, "on_each_pair's_order": {"agree": 2, "disagree": 0, "too_close_to_tell": 1}, "mean_difference": 0.433, "mean_absolute_difference_as_percent_of_the_mean_size": 25.4, "mean_absolute_difference_in_changes_between_members_as_percent_of_their_mean_size": 43.7}, "ωB97M-V against r²SCAN+rVV10": {"on_each_member's_sign": {"agree": 2, "disagree": 0}, "on_each_pair's_order": {"agree": 1, "disagree": 0}, "mean_difference": -0.05, "mean_absolute_difference_as_percent_of_the_mean_size": 2.7, "mean_absolute_difference_in_changes_between_members_as_percent_of_their_mean_size": 2.1}, "RPBE against r²SCAN+rVV10": {"on_each_member's_sign": {"agree": 0, "disagree": 2, "too_close_to_tell": 1}, "on_each_pair's_order": {"agree": 1, "disagree": 1, "too_close_to_tell": 1}, "mean_difference": 2.36, "mean_absolute_difference_as_percent_of_the_mean_size": 138.3, "mean_absolute_difference_in_changes_between_members_as_percent_of_their_mean_size": 165.6}}}, {"quantity": "the reaction energy, in eV", "methods_and_checks": ["Plane-wave PAW DFT on slabs in the DFT code, with no zero-point terms. A learned potential proposed the structures, r²SCAN+rVV10 converged them, and any other method is a single point on those. This sort of step missed our check against measurements. Against 4 measured apparent activation energies, of silanes with silica's OH and of water with Al–CH₃, with zero-point terms added, r²SCAN+rVV10 was off by 0.27 eV on average (31% of their mean size), and too low in 2. On the same structures the error was 0.26 eV (30%) in HSE06-D3(BJ), 0.28 eV (33%) in rev-vdW-DF2, 0.48 eV (56%) in RPBE. Of 5 differences over 0.3 eV between those cases, r²SCAN+rVV10 had the right sign in 3, and was off by 0.45 eV (55%) on average. One reference was measured in supercritical CO₂, and one is our slope through two measured rates. No barrier of a metal precursor, or on a nitride, was checked. As a rough test of energies, one molecule's ligand exchanges in r²SCAN+rVV10 released this share of a whole cycle's measured heat, which includes the film's condensation: 72% for Al₂O₃. RPBE has no dispersion term, so can put a state that dispersion binds, as it does a large adsorbed molecule, far too high. The methods' agreement is therefore also counted without it."], "members": [{"member": "Ti(C₅Me₅)(OMe)₃", "note": "Its own record lists a doubt.", "r²SCAN+rVV10": -1.02, "HSE06-D3(BJ)": -1.2, "rev-vdW-DF2": -0.8, "RPBE": 0.35}, {"member": "Ti(OMe)₄ monomer", "note": "Its own record lists a doubt.", "r²SCAN+rVV10": -1.49, "HSE06-D3(BJ)": -1.47, "rev-vdW-DF2": -1.15, "RPBE": 0.17, "ωB97M-V": -1.48}, {"member": "TiCp(OMe)₃", "note": "Its own record lists a doubt. In RPBE another of its products lies lower.", "r²SCAN+rVV10": -0.98, "HSE06-D3(BJ)": -1.06, "rev-vdW-DF2": -0.76, "RPBE": 0.46, "ωB97M-V": -0.98}], "agreement": {"margin": 0.03, "all methods but RPBE": {"on_each_member's_sign": {"agree": 3, "disagree": 0}, "on_each_pair's_order": {"agree": 3, "disagree": 0}}, "all methods": {"on_each_member's_sign": {"agree": 0, "disagree": 3}, "on_each_pair's_order": {"agree": 3, "disagree": 0}}, "HSE06-D3(BJ) against r²SCAN+rVV10": {"on_each_member's_sign": {"agree": 3, "disagree": 0}, "on_each_pair's_order": {"agree": 3, "disagree": 0}, "mean_difference": -0.08, "mean_absolute_difference_as_percent_of_the_mean_size": 8.0, "mean_absolute_difference_in_changes_between_members_as_percent_of_their_mean_size": 39.2}, "rev-vdW-DF2 against r²SCAN+rVV10": {"on_each_member's_sign": {"agree": 3, "disagree": 0}, "on_each_pair's_order": {"agree": 3, "disagree": 0}, "mean_difference": 0.26, "mean_absolute_difference_as_percent_of_the_mean_size": 22.3, "mean_absolute_difference_in_changes_between_members_as_percent_of_their_mean_size": 23.5}, "ωB97M-V against r²SCAN+rVV10": {"on_each_member's_sign": {"agree": 2, "disagree": 0}, "on_each_pair's_order": {"agree": 1, "disagree": 0}, "mean_difference": 0.005, "mean_absolute_difference_as_percent_of_the_mean_size": 0.4, "mean_absolute_difference_in_changes_between_members_as_percent_of_their_mean_size": 2.0}, "RPBE against r²SCAN+rVV10": {"on_each_member's_sign": {"agree": 0, "disagree": 3}, "on_each_pair's_order": {"agree": 3, "disagree": 0}, "mean_difference": 1.49, "mean_absolute_difference_as_percent_of_the_mean_size": 128.1, "mean_absolute_difference_in_changes_between_members_as_percent_of_their_mean_size": 56.9}}}]}